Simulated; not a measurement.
{"formula": "K2CdCr2O8·2H2O", "space_group": "P-1", "property": "Seebeck coefficient against doping and temperature", "of": {"carriers": "electrons"}, "method": {"name": "Boltzmann equation at a constant relaxation time, on HSE06's bands with spin–orbit coupling, as our own script fitted them to its levels and r²SCAN's", "program": "The DFT code and BoltzTraP2 26.3.1", "known_error": "In our only tests with gaps over 1 eV in r²SCAN, on three oxides and TiCoSb, whose gaps reach 2.2 eV, it fell short of all 14 measured coefficients, typically by a third."}, "notes": ["BoltzTraP2 interpolated the bands from 127 k-points that symmetry leaves distinct, and misses further points near the edges by about 2 meV.", "Each mass is that of one parabolic band with as many electrons and the same conductivity or Seebeck coefficient.", "The values without an axis are for grains of all orientations side by side. In so low a symmetry the axes are the conductivity's principal ones, which are found anew at each doping and temperature.", "While one sign of carrier conducts, the coefficient depends on how the relaxation time changes with energy, and not on its length. The second set of values has scattering in proportion to the density of states, which in doped crystals missed measurements by more, nearly always falling short, and sometimes had the wrong sign.", "Doping only moves the Fermi level in the static crystal's bands, which is crude at 10²¹ per cm³. Phonon drag and polarons are left out, and whether the crystal can be so doped or so heated isn't calculated.", "The remaining notes are on the crystal's structure and ground state.", "In a chromate or an alkali metal's vanadate, the gap in r²SCAN can be too wide, as four were by 15 to 23% in our tests."], "caution": "Some of these results are doubtful; see the notes after them.", "values": {"net_doping_per_cm3": [1e+18, 1e+19, 1e+20, 1e+21], "seebeck_coefficient_microvolt_per_K": {"300 K": [-696, -497, -301, -117], "600 K": [-762, -564, -366, -169], "900 K": [-798, -600, -402, -203]}, "seebeck_coefficient_with_scattering_by_density_of_states_microvolt_per_K": {"300 K": [-626, -428, -236, -71], "600 K": [-716, -517, -320, -128], "900 K": [-762, -564, -366, -169]}, "seebeck_coefficient_by_axis_microvolt_per_K": {"best conducting": {"300 K": [-714, -516, -320, -133], "600 K": [-771, -573, -374, -175], "900 K": [-800, -601, -403, -202]}, "second": {"300 K": [-668, -469, -273, -90], "600 K": [-740, -542, -344, -150], "900 K": [-785, -587, -388, -192]}, "third": {"300 K": [-692, -494, -297, -107], "600 K": [-765, -566, -368, -175], "900 K": [-810, -612, -414, -218]}}, "conductivity_over_relaxation_time_1e18_per_ohm_m_s": {"300 K": [0.0066, 0.066, 0.65, 5.4], "600 K": [0.0041, 0.041, 0.41, 3.5], "900 K": [0.0027, 0.027, 0.27, 2.4]}, "conductivity_over_relaxation_time_by_axis_1e18_per_ohm_m_s": {"best conducting": {"300 K": [0.0098, 0.098, 0.98, 9.1], "600 K": [0.007, 0.069, 0.69, 6.2], "900 K": [0.0046, 0.046, 0.46, 4.2]}, "second": {"300 K": [0.0062, 0.062, 0.59, 4.2], "600 K": [0.0032, 0.031, 0.31, 2.5], "900 K": [0.0019, 0.019, 0.19, 1.6]}, "third": {"300 K": [0.0038, 0.038, 0.37, 3.0], "600 K": [0.0023, 0.023, 0.23, 2.0], "900 K": [0.0016, 0.016, 0.16, 1.4]}}, "fermi_level_above_the_conduction_band_bottom_eV": {"300 K": [-0.15, -0.09, -0.02, 0.06], "600 K": [-0.36, -0.24, -0.12, 0.01], "900 K": [-0.59, -0.42, -0.24, -0.05]}, "conductivity_mass_in_electron_masses": {"300 K": [4.3, 4.3, 4.4, 5.2], "600 K": [6.8, 6.8, 6.9, 8.0], "900 K": [10, 10, 11, 12]}, "seebeck_mass_in_electron_masses": {"300 K": [4.8, 4.8, 4.8, 4.4], "600 K": [4.0, 4.0, 4.0, 3.6], "900 K": [3.5, 3.5, 3.5, 3.3]}, "highest_power_factor_over_relaxation_time_1e10_W_per_m_K2_s": {"300 K": 8.7, "600 K": 10, "900 K": 9.9}, "doping_at_that_power_factor_per_cm3": {"300 K": 5e+20, "600 K": 8e+20, "900 K": 1e+21}, "seebeck_coefficient_at_that_power_factor_microvolt_per_K": {"300 K": -173, "600 K": -192, "900 K": -203}, "gap_of_these_bands_eV": 4.14}, "structure": {"cell": {"a": 5.906, "b": 6.417, "c": 7.573, "alpha": 109.42, "beta": 96.54, "gamma": 109.66}, "sites": [["K", "2i", 0.3532, 0.7043, 0.241], ["Cd", "1a", 0, 0, 0], ["Cr", "2i", 0.3234, 0.6531, 0.7595], ["O", "2i", 0.0681, 0.9727, 0.2895], ["O", "2i", 0.1101, 0.6805, 0.8799], ["O", "2i", 0.2395, 0.366, 0.6202], ["O", "2i", 0.355, 0.8118, 0.6314], ["O", "2i", 0.4103, 0.26, 0.0829], ["H", "2i", 0.0621, 0.1474, 0.6832], ["H", "2i", 0.1254, 0.1276, 0.4016]], "relaxed_in": "r²SCAN", "starting_structure": "a calculated one from the Open Quantum Materials Database"}, "ground_state": {"method": "r²SCAN", "program": "dft", "energy_above_hull_meV_per_atom": 0, "magnetic_order": "none"}, "notes_on_the_results": {"notes": ["The bands are r²SCAN's, corrected by a fit to HSE06's own levels at 40 k-points. Near the edges the fit misses a point that is left out of it by about 3 meV, on average.", "The bands have a gap of 4.14 eV, against a gap of 3.00 eV in r²SCAN with spin–orbit coupling.", "Within 0.3 eV of their bottom, the conduction bands have minima at the zone-boundary point k = (0.5, −0.5, 0) (one valley), at Γ (one valley, 0.02 eV higher), at a point near k = (0.08, 0.21, −0.32) (one valley, 0.18 eV higher) and at Γ (one valley, 0.30 eV higher). Here k is in the reciprocal axes of the conventional cell. Valleys with a barrier of under 15 meV between them count as one.", "The highest power factor is sought among the dopings of 10¹⁷ to 10²¹ per cm³ that give the coefficient the carriers' own sign, and leave the Fermi level within 0.5 eV of the gap. At 900 K it is still rising at one of those limits."]}, "run_times": {"this_property": ["r²SCAN+SOC single point with band energies, 4 runs (19 atoms, 48 k-points): from 16 s (bands at 10 k-points) to 30 s (bands at 86 k-points) on 16 vCPUs (AMD EPYC), summing to 94 s.", "Gaussian-process model of a hybrid's correction to the bands, 3 runs: 1 to 2 s each on 4 vCPUs (AMD EPYC), summing to 4 s.", "HSE06+SOC single point with band energies, 2 runs (19 atoms, 18 k-points, light settings): 79 s (bands at 12 k-points) and 83 s (bands at 18 k-points) on 16 vCPUs (AMD EPYC).", "BoltzTraP2, band interpolation and Boltzmann transport (19 atoms, 11 bands, 127 irreducible k-points): 5 s on 4 vCPUs (AMD EPYC).", "BoltzTraP2, band interpolation and search for valleys (19 atoms, 11 bands, 127 irreducible k-points): 2 s on 4 vCPUs (AMD EPYC).", "Together these used 69 vCPU-minutes."]}}